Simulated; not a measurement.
{"formula": "AcScGa2O6", "space_group": "R-3", "property": "orbital make-up of the electronic states", "method": {"name": "r²SCAN, with Löwdin's projections of the states", "program": "our DFT code", "known_error": "In our tests on 61 crystals, our DFT code and VASP agreed within 0.05 eV on a centre and 1 point on a share nine times in ten, but another choice of orbitals often changes a share by 10 to 60% of itself, and typically moves a centre by 0.1 eV, or by 0.3 for an early metal's d and 0.7 for a metal's p."}, "notes": ["Our DFT code projects the states on free atoms' orbitals, made orthogonal by Löwdin's method, and our own script averages over energy, so counts and shares are approximate.", "A shell's centre is the mean energy of the middle 80% of its filled states, over all its element's atoms, and its marks are the means around their 10% and 90% points. Its count includes its share of the bonds, so a formally empty shell has one too.", "What a shell has below the lowest energy that is counted, as in the 2s bands of N, O and F, is left out, so its count can be short.", "Energies are from the valence-band top, and states are counted down to −12 eV, or −17 for Ga 4s. A shell may have gaps between its marks, so its centre is a mean and needn't be a level. Weight in a distant band can pull a mark far out, and the centre too.", "The shares of the highest filled and the lowest empty state are means over any states that are degenerate with them. Those within 0.3 eV can differ, since a flatter band nearby can outweigh that state.", "The d shells of Sc and Ac are wide enough to take in part of the neighbours' states, so their weight in the filled states can be too high.", "The f shell of Ac is empty in the free atom, so its count is mixed in from other states, and its weight in the filled states depends much on the projection.", "The values leave out spin–orbit coupling.", "The remaining notes are on the crystal's structure and ground state.", "The gap in r²SCAN is typically 20 to 30% too narrow, by our tests."], "caution": "Some of these results are doubtful; see the notes after them.", "structure": {"cell": {"a": 5.229, "c": 17.776}, "sites": [["Sc", "3a", 0, 0, 0], ["Ga", "6c", 0, 0, 0.3189], ["Ac", "3b", 0, 0, 0.5], ["O", "18f", 0.0103, 0.3249, 0.3938]], "relaxed_in": "r²SCAN", "starting_structure": "a calculated one from the Alexandria database"}, "values": {"filled_shells": {"Sc 3d": {"electrons_per_atom": 1.1, "centre_eV": -2.29, "lower_mark_eV": -4.6, "upper_mark_eV": -0.7}, "Ga 4s": {"electrons_per_atom": 0.5, "centre_eV": -5.0, "lower_mark_eV": -5.5, "upper_mark_eV": -4.0}, "Ga 4p": {"electrons_per_atom": 0.7, "centre_eV": -2.97, "lower_mark_eV": -3.8, "upper_mark_eV": -1.5}, "Ac 6d": {"electrons_per_atom": 1.0, "centre_eV": -2.34, "lower_mark_eV": -4.6, "upper_mark_eV": -0.7}, "Ac 5f": {"electrons_per_atom": 0.4, "centre_eV": -1.77, "lower_mark_eV": -4.7, "upper_mark_eV": -0.3}, "O 2p": {"electrons_per_atom": 4.9, "centre_eV": -1.64, "lower_mark_eV": -4.1, "upper_mark_eV": -0.3}}, "shares_within_0.3_eV_of_the_valence_band_top_percent": {"O 2p": 93, "Ac 5f": 1, "Sc 3d": 1, "Ac 6d": 1, "the rest": 4}, "shares_within_0.3_eV_of_the_conduction_band_bottom_percent": {"Ga 4s": 15, "Ac 6d": 12, "O 2p": 6, "Sc 3d": 4, "Ga 4p": 1, "the rest": 62}, "shares_of_the_highest_filled_state_percent": {"O 2p": 92, "Ac 5f": 2, "the rest": 5}, "shares_of_the_lowest_empty_state_percent": {"Ga 4s": 15, "Ac 6d": 12, "Sc 3d": 4, "O 2p": 3, "the rest": 66}}, "ground_state": {"method": "r²SCAN", "program": "our DFT code", "energy_above_hull_meV_per_atom": 98, "magnetic_order": "none"}, "notes_on_the_results": {"notes": ["The rest of the states lies in shells that aren't named, such as most elements' outer s, or in no orbital, as between the atoms. At the conduction-band bottom it is so large that the named shells are a poor description. Most metals' empty p shells aren't projected on, so their neighbours' counts and shares take in part of that weight."]}, "run_times": {"this_property": ["Our DFT code, r²SCAN single point with density of states (10 atoms, 6×6×6 k-mesh, 13×13×13 k-mesh for the density of states): 25 s on 16 vCPUs (Intel Xeon)."]}}